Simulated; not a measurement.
{"formula": "Rb2GdF5", "space_group": "Pnma", "property": "Mössbauer parameters", "of": {"nucleus": "155Gd"}, "method": {"name": "r²SCAN", "program": "dft", "known_error": "In our tests its isomer shifts missed 17 measured ones by 0.02 mm/s on average, of a range of 0.7."}, "notes": ["The parameters are for atoms at rest. Velocities are for the γ ray of 86.5 keV. The coupling is eQVzz, for the ground level's tabulated quadrupole moment Q of +1270 mb (Stone, IAEA, INDC(NDS)-0833, 2021).", "The isomer shift is against a source in SmPd₃, from the density at the nucleus by a straight line that is fitted to the measured shifts of 17 sites. Thirteen of those sites are in closely related silicides, and none is in an oxide. In our tests on three metals, Vzz was 0.4 to 1.6 times the measured one.", "Spin–orbit coupling is left out, which can move the gradients at and beside Gd. In our tests it moved some heavy elements' by next to nothing, and Bi's in Bi₂Se₃ by over half.", "The gradients are those of the magnetic state, whose order, uneven filling of the orbitals or slight distortion can give a site a gradient or an asymmetry that the structure's symmetry forbids.", "The remaining notes are on the crystal's structure and ground state.", "The gap of a halide in r²SCAN is typically 25 to 35% too narrow, by our tests.", "r²SCAN can choose the wrong magnetic order, or give one to a crystal that really has none."], "caution": "The crystal's structure or ground state is in some doubt; see the notes after the results.", "structure": {"cell": {"a": 11.286, "b": 7.496, "c": 6.865}, "sites": [["Rb", "8d", 0.1705, 0.0031, 0.0387], ["Gd", "4c", 0.0026, 0.25, 0.5612], ["F", "4c", 0.014, 0.25, 0.8842], ["F", "4c", 0.1648, 0.25, 0.3757], ["F", "4c", 0.3124, 0.25, 0.8469], ["F", "8d", 0.0721, 0.5341, 0.6454]], "relaxed_in": "r²SCAN", "starting_structure": "a guess, made by putting other elements into another crystal's structure, and relaxing or resizing it with learned potentials"}, "values": {"sites": {"Gd": {"isomer_shift_mm_per_s": 0.58, "quadrupole_coupling_mm_per_s": -4.89, "Vzz_1e21_V_per_m2": -11.1, "asymmetry": 0.34, "Vzz_axis": "at 38° to its shortest bond (to F)"}}}, "ground_state": {"method": "r²SCAN", "program": "dft", "energy_above_hull_meV_per_atom": 0, "magnetic_order": "ferromagnetic", "kind_of_order_is_decided_in_this_method": false}, "notes_on_the_results": {"notes": ["No hyperfine field is given, since in our tests at Eu and Gd its contact part was 3 to 8 times the whole measured field.", "The remaining notes are on the crystal's structure and ground state.", "The magnetic order is undecided, since the lowest states are too close to rank with confidence."]}, "run_times": {"this_property": ["r²SCAN single point with electric field gradients (32 atoms, 72 k-points, spin-polarised): 89 s on 16 vCPUs (Intel Xeon)."]}}